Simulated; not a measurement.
{"formula": "Co2PtTe6", "space_group": "P-31m", "property": "Bader charges", "method": {"name": "r²SCAN+rVV10, with Bader's analysis of the density", "program": "our DFT code", "known_error": "In our tests on over 100 crystals, our DFT code's and VASP's mean charges of an element differed by 0.01 e in the median, and by about 0.3 e at most, in perchlorates, where our DFT code's match a calculation with all the electrons."}, "notes": ["A Bader charge is not an oxidation state: in a salt it's usually smaller, and in an alloy it also counts how the atoms share the space.", "Our own script averages the atoms' charges, and gives any maximum of the density on a bond between two like atoms of a non-metal or metalloid to those atoms.", "Electrons between the atoms, as in an electride, count as an atom's unless the density has a maximum there.", "The values leave out spin–orbit coupling."], "structure": {"cell": {"a": 6.702, "c": 5.396}, "sites": [["Co", "2c", "1/3", "2/3", 0], ["Pt", "1a", 0, 0, 0], ["Te", "6k", 0.3483, 0, 0.2434]], "relaxed_in": "r²SCAN+rVV10", "starting_structure": "a calculated one from the Alexandria database"}, "values": {"mean_charges_e": {"Co": 0.12, "Pt": -0.48, "Te": 0.04}, "mean_basin_volumes_Å3": {"Co": 12.2, "Pt": 20.9, "Te": 27.4}}, "ground_state": {"method": "r²SCAN+rVV10", "program": "our DFT code", "energy_above_hull_meV_per_atom": 11, "magnetic_order": "none"}, "run_times": {"this_property": ["Our DFT code, r²SCAN+rVV10 single point with Bader charges (9 atoms, 576 k-points): 17 s on 16 vCPUs (AMD EPYC)."]}}